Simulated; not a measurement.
{"formula": "InSiTe3", "space_group": "C2/m", "property": "point defect", "of": {"defect": "Br on Te's site", "site": ["Te", "8j", 0.2449, 0.1696, 0.7413]}, "method": {"name": "r²SCAN+rVV10 supercell at one k-point, searched from several starting structures in PBEsol, corrected for its size, and set against HSE06's band edges", "program": "VASP 6.6.1, with our DFT code for the band edges and the permittivity, and pydefect 0.10.1 for the correction"}, "notes": ["Charges from +1 to −1 were calculated, in a supercell of 50 atoms whose images lie 11.9 Å apart. There, at one mean-value k-point, away from Γ, VASP relaxed eleven defect structures with PBEsol, and then, with r²SCAN+rVV10, the best at each charge that the defect held. A relaxation stops, often at its first step in the second functional, once it is predicted to gain under 4 meV more in the first or 8 meV in the second, and that gain is counted. One that runs out of steps may have up to 50 meV left. The size correction (after Kumagai and Oba) uses a static permittivity of 8 to 20 by axis. Of two sites it is on the one that is lowest at a charge of +1, by 0.01 eV in PBEsol. Its other charges were started only there, and on another site its levels may differ.", "Only the nearest neighbours are listed, so longer bonds may be left out.", "The remaining notes are on the crystal's structure and ground state.", "Without spin–orbit coupling, a narrow gap in r²SCAN+rVV10 of a compound of Sb, Te, Hg or Tl can be too wide as well as too narrow.", "With spin–orbit coupling a gap in r²SCAN+rVV10 is usually too narrow, so it needn't be nearer the real one than the gap without."], "caution": "Some of these results are doubtful; see the notes after them.", "structure": {"cell": {"a": 7.067, "b": 12.245, "c": 7.675, "beta": 107.58}, "sites": [["In", "4g", 0, 0.1669, 0], ["Si", "4i", 0.4477, 0, 0.8418], ["Te", "4i", 0.2461, 0, 0.2591], ["Te", "8j", 0.2449, 0.1696, 0.7413]], "relaxed_in": "r²SCAN+rVV10", "starting_structure": "a calculated one from the Alexandria database"}, "values": {"host_band_gap_eV": 1.1, "stable_charges": [1, 0], "further_charges_may_be_stable": true, "transition_levels": [{"charges": "+1/0", "above_valence_band_eV": 1.07, "below_conduction_band_eV": 0.03, "kind": "shallow donor"}], "formation_energy_with_fermi_level_at_valence_band_top_eV": {"+1": -0.35, "0": 0.71}, "formation_energy_with_fermi_level_in_mid_gap_eV": 0.2, "growth_for_these_energies": {"favours_the_defect": "most", "chemical_potentials_from_elements_at_0_K_eV": {"Br": -1.11, "Te": -0.26}, "in_equilibrium_with": ["elemental Si", "solid InBr₃ from the Materials Project"]}}, "ground_state": {"method": "r²SCAN+rVV10", "program": "our DFT code", "energy_above_hull_meV_per_atom": 0, "magnetic_order": "none"}, "notes_on_the_results": {"notes": ["Aligned by the mean electrostatic potential, HSE06's valence-band top lies 0.20 eV below r²SCAN+rVV10's, and its conduction-band bottom 0.13 eV above r²SCAN+rVV10's, whose gap is 0.76 eV with the supercell's settings. These values leave out spin–orbit coupling, which narrows the ground state's gap by 0.14 eV. Unless it is said below, a deep level stays put while those edges move, so its depth changes by that edge's shift.", "The level (+1/0) is shallow: no deeper state of its electron was found by a search that began in PBEsol, and a hydrogen-like model with a calculated band mass of 0.45 free-electron masses binds it by roughly 0.029 eV.", "At a charge of +1, it has 1 Si at 2.29 Å, where Te had 1 Si at 2.51 Å and 2 In at 3.00 Å (of which 2 In are now 3.47 Å away), and lies 0.3 Å off the site.", "At a charge of −1 the extra electrons spread widely from each of the search's usual starting structures that settled in PBEsol, whose conduction band lies too low. So four distorted starting structures were relaxed again at a k-point where that band lies 0.24 eV higher. None gave a settled structure with those electrons localised in the gap. A DX centre isn't ruled out.", "Br₂ is taken as no richer than at 1000 K and 1 bar, and all else is at 0 K. With the Fermi level less than 0.35 eV above the valence-band top its energy is below zero, so it would form until it had pushed the Fermi level back."], "on_the_method": {"known_error": "Twenty donors' levels were 0.15 eV from measured ones on average, but the seven deeper than 0.1 eV were 0.4 off and the worst 1.4; formation energies were 0.5 eV off for Schottky and Frenkel pairs, nearly all in halides, and a like calculation of neutral oxygen vacancies was 0.8 eV off."}}, "run_times": {"this_property": ["Our DFT code, r²SCAN single point, 2 runs (10 atoms): 6 s (30 k-points) and 16 s (135 k-points) on 4 vCPUs (AMD EPYC).", "Our DFT code, r²SCAN single point with band energies (10 atoms, 80 k-points, bands at 131 k-points): 10 s on 16 vCPUs (AMD EPYC).", "Our DFT code, r²SCAN single point with band energies, 2 runs (10 atoms, 80 k-points): 12 s (bands at 35 k-points) and 12 s (bands at 30 k-points) on 4 vCPUs (AMD EPYC).", "Our DFT code, HSE06 single point with band energies (10 atoms, 48 k-points, bands at 5 k-points): 2.3 min on 16 vCPUs (AMD EPYC).", "Our DFT code, r²SCAN single point with band energies (10 atoms, 4×4×4 k-mesh, bands at 4 k-points): 12 s on 4 vCPUs (AMD EPYC).", "Our DFT code, r²SCAN DFPT Γ-point phonons, permittivity and Born charges with their ground state (10 atoms, 80 k-points, 7×7×7 k-mesh for the density and further k-points of its own for the field's response): 2.3 min on 16 vCPUs (AMD EPYC).", "pydefect, finite-size charge corrections, 10 runs: 2 to 3 s each on 4 vCPUs (AMD EPYC), summing to 22 s.", "Its runs, timed or not, include those on the perfect crystal, and any on an element, but not those behind its hull of competing phases."]}}